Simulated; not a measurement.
{"material": "amorphous SiO₂/largely crystalline HfO₂ with an oxide layer of 75% Ce and 25% Sc", "family": "dipole layers between amorphous silica and largely crystalline hafnia", "design": {"dopant": "Ce", "codopant": "Sc", "share": 25}, "added_cations_1e14_per_cm2": {"Ce": 5.44, "Sc": 1.81}, "method": "Learned potentials made this structure. NEP89 quenched the two films, and PET-MAD relaxed them, and then, with every mass set to 25 u, melted the middle of the stack at 5000 K, held it at 3200 K for 4.5 ps, cooled it to 1400 K in 9 ps and then to 100 K, and relaxed it. r²SCAN at 500 eV (PAW, Γ point, dipole correction) then relaxed it for up to 12 steps, towards 0.12 eV/Å. Atoms tagged 0 stayed where the potentials put them, and those tagged 2 moved as one body. The undoped stacks' and crystalline oxides' values were calculated beforehand in the DFT code, with the same PAW files. A threshold shift is the vacuum step of a blank, which is the same stack with a layer of HfO₂, less this stack's.", "check_against_measurements": "This method missed its check: for six elements, differences between mean shifts were 0.32 V off, where 0.25 was allowed and predicting no change gives 0.44. That supports a large change's direction, and not its size. The other quantities are unchecked. No measured shift was compared for Ce. Measured with Sc alone, in other stacks: −0.05 V for a whole film of its oxide, with fixed charge taken out (Adachi et al., ECS Transactions 11(4), 157, 2007).", "limits": "There is no silicon channel, gate metal or fixed charge, and the layer was put at the interface by hand. The potentials have no explicit long-range electrostatics. PET-MAD's energies favour large dipoles more than r²SCAN's do, so it probably exaggerates differences between layers. The slab's free faces can set its gap. The melt's height is fixed by an assumed volume for each oxide, which the added thickness mostly repeats.", "note": "This is one small glass. Its step scatters from glass to glass by 0.6 to 1.2 V, depending on the layer, so only the mean of many is a prediction. A state's shares are as the DFT code divides it among the atoms, and another division would give other shares.", "zero_of_the_shifts": "The blank only adds HfO₂ to HfO₂, which should shift nothing, yet its vacuum step lies 0.26 ± 0.05 V from that of the stack with no layer, for an unknown cause. So the zero of these shifts is unsure by about that much, and those from the blank were mostly more negative than the measured ones.", "threshold_shift_of_all_cells_V": {"mean": -0.376, "standard_error": 0.057, "cells": 125, "mean_from_the_stack_with_no_layer": -0.111}, "r2SCAN": {"vacuum_step_hafnia_less_silica_eV": -2.068, "slab_gap_eV": 1.289, "highest_filled_state_shares": {"O": 0.95, "Si": 0.04, "Hf": 0.0, "Ce": 0.01, "Sc": 0.0}, "lowest_empty_state_shares": {"O": 0.03, "Si": 0.0, "Hf": 0.0, "Ce": 0.97, "Sc": 0.0}, "threshold_shift_V": 0.423, "largest_force_left_eV_per_angstrom": 0.355, "dopants": {"Ce": {"effective_coordination_number": 4.91, "oxygen_bond_angstrom": 2.196, "share_of_its_oxygens_on_Si": 0.2, "share_of_its_oxygens_on_Hf": 0.72}, "Sc": {"effective_coordination_number": 4.5, "oxygen_bond_angstrom": 2.059, "share_of_its_oxygens_on_Si": 0.88, "share_of_its_oxygens_on_Hf": 0.25}}, "Si_O_Si_bridges": 42, "oxygens_on_one_Si": 13, "O_O_bonds": 0}, "structure_from_the_learned_potentials": {"cell_angstrom": [10.5, 10.5, 29.0], "elements": "O O O O O O Si Si Si O O O Si O Si Si Si Si O O O O O Si O O O Si O O Si O O O Si O O O Si O O Si O O O O O Si Si O Si O O O O O Si O O Si O Si O Si Si Si O O Si O O O O Hf Hf O Hf Hf O O Hf O O O Hf O O O O O O O Hf O Hf O O O O O Hf Hf O O O Hf Hf Hf O Hf O Hf O O O Hf O Hf O O O O O Hf O O O O O Hf O O Hf O Hf O O O Hf O O Hf Hf O O O O O O Ce Ce O O O Ce Sc Sc O Ce O Ce O O O Ce O O", "tags": "11001100000011010001100001110101101101101100000100001011100001010101011112222112122221212122212121222122211211112112121221211112221211111111221211111111111111111111111", "positions_angstrom": [[0.502, 9.46, 12.364], [3.29, 5.206, 10.365], [2.245, 6.961, 5.82], [9.739, 0.756, 5.033], [1.494, 1.004, 11.077], [7.138, 10.412, 10.044], [4.377, 3.445, 6.601], [8.325, 4.834, 6.381], [2.793, 5.748, 6.748], [3.972, 4.904, 5.969], [1.731, 2.239, 8.671], [9.006, 8.667, 5.361], [4.484, 8.845, 11.159], [8.78, 8.044, 11.999], [6.05, 4.673, 8.609], [7.802, 0.648, 11.343], [5.438, 9.182, 6.437], [8.047, 7.608, 6.158], [8.058, 1.578, 6.804], [1.302, 2.138, 14.007], [3.822, 7.839, 10.119], [2.16, 9.079, 7.57], [0.265, 2.458, 6.61], [9.608, 6.411, 8.392], [4.755, 3.789, 8.161], [6.931, 3.828, 9.63], [1.96, 4.349, 15.458], [0.314, 10.386, 10.993], [3.973, 8.956, 5.762], [7.99, 4.778, 11.809], [6.451, 1.424, 6.682], [9.392, 0.601, 11.062], [5.418, 3.989, 11.812], [10.213, 9.863, 7.24], [10.269, 7.93, 12.604], [0.655, 3.543, 10.771], [1.187, 9.284, 5.163], [5.588, 6.05, 9.343], [1.606, 3.735, 13.972], [9.506, 5.06, 7.494], [9.32, 6.039, 9.899], [3.796, 4.342, 11.715], [5.422, 9.258, 8.08], [1.712, 4.614, 7.22], [3.032, 2.526, 6.487], [6.487, 8.022, 6.031], [5.645, 2.652, 5.969], [3.97, 6.374, 9.521], [9.346, 2.083, 5.944], [3.34, 6.514, 8.06], [2.411, 8.58, 6.034], [6.914, 4.845, 7.228], [7.395, 0.031, 12.788], [8.411, 7.38, 7.767], [0.526, 9.482, 9.691], [2.148, 9.665, 15.82], [1.8, 2.502, 10.33], [0.404, 7.352, 8.164], [8.251, 6.157, 5.444], [1.647, 2.975, 7.242], [6.047, 0.08, 5.878], [3.621, 7.26, 13.306], [5.942, 1.275, 8.214], [6.917, 3.697, 11.25], [10.173, 9.781, 5.619], [5.768, 10.451, 9.168], [8.738, 3.546, 5.46], [3.239, 2.889, 10.946], [0.667, 8.96, 8.184], [7.375, 2.187, 11.519], [0.604, 6.771, 11.892], [4.726, 7.805, 14.409], [9.297, 5.88, 16.275], [2.064, 4.471, 22.435], [9.061, 4.465, 22.441], [0.312, 0.33, 22.143], [0.317, 7.054, 23.536], [7.297, 8.133, 19.718], [5.581, 9.431, 20.21], [7.315, 5.58, 22.156], [7.468, 2.952, 19.867], [7.315, 0.331, 22.15], [5.566, 5.911, 23.967], [0.296, 3.051, 21.952], [3.813, 1.802, 23.536], [9.013, 9.469, 20.342], [2.062, 0.662, 23.953], [3.831, 6.794, 18.158], [5.56, 3.099, 23.92], [3.754, 9.398, 18.225], [2.072, 8.354, 23.899], [3.831, 8.304, 21.947], [0.308, 1.803, 23.535], [1.942, 1.78, 19.836], [3.822, 7.056, 23.535], [5.562, 1.74, 16.488], [9.067, 8.352, 23.913], [3.654, 4.096, 18.135], [2.068, 5.915, 23.959], [2.055, 3.101, 23.902], [5.567, 9.716, 22.431], [9.055, 5.49, 18.312], [9.063, 0.656, 23.961], [3.816, 0.331, 22.141], [5.572, 8.353, 23.911], [5.624, 0.177, 17.902], [3.874, 8.169, 19.827], [5.566, 4.466, 22.444], [0.34, 4.686, 13.588], [3.68, 2.911, 19.846], [2.056, 4.271, 20.271], [7.503, 6.725, 15.592], [5.558, 0.656, 23.958], [0.339, 4.475, 18.318], [7.545, 4.165, 18.234], [7.311, 1.802, 23.543], [7.194, 1.418, 18.633], [9.062, 9.716, 22.434], [5.806, 5.702, 16.192], [9.07, 5.909, 23.965], [3.821, 3.052, 21.954], [0.124, 9.51, 18.324], [3.819, 5.578, 22.151], [8.981, 0.317, 18.793], [7.398, 9.502, 18.248], [4.354, 1.339, 18.945], [4.07, 0.92, 14.086], [9.054, 3.1, 23.918], [7.309, 3.049, 21.958], [2.065, 9.72, 22.427], [9.12, 1.72, 20.259], [0.313, 5.577, 22.15], [0.382, 8.276, 19.884], [5.629, 6.92, 19.962], [0.273, 2.934, 19.769], [9.07, 4.277, 20.257], [5.867, 8.351, 11.828], [1.918, 6.958, 19.772], [2.128, 5.493, 18.406], [7.521, 8.671, 15.398], [0.311, 8.302, 21.95], [7.319, 7.056, 23.542], [0.645, 6.136, 15.135], [7.321, 8.301, 21.952], [2.372, 7.06, 14.335], [4.632, 10.272, 10.361], [3.423, 8.767, 12.463], [9.304, 6.999, 19.627], [3.021, 3.928, 13.172], [3.468, 8.114, 16.262], [2.219, 0.255, 13.801], [4.107, 6.026, 12.467], [1.48, 6.7, 16.915], [7.227, 6.453, 13.747], [5.634, 5.441, 18.248], [10.132, 5.064, 11.442], [7.297, 6.824, 11.861], [5.581, 3.87, 20.209], [6.158, 9.572, 14.153], [7.402, 6.82, 18.01], [1.95, 0.392, 18.079], [5.187, 9.601, 16.221], [10.202, 7.623, 14.214], [2.674, 1.724, 16.568], [4.087, 2.796, 15.659], [2.107, 9.45, 20.306], [10.459, 1.621, 18.144]]}, "structure_after_r2SCAN": {"cell_angstrom": [10.5, 10.5, 29.0], "elements": "O O O O O O Si Si Si O O O Si O Si Si Si Si O O O O O Si O O O Si O O Si O O O Si O O O Si O O Si O O O O O Si Si O Si O O O O O Si O O Si O Si O Si Si Si O O Si O O O O Hf Hf O Hf Hf O O Hf O O O Hf O O O O O O O Hf O Hf O O O O O Hf Hf O O O Hf Hf Hf O Hf O Hf O O O Hf O Hf O O O O O Hf O O O O O Hf O O Hf O Hf O O O Hf O O Hf Hf O O O O O O Ce Ce O O O Ce Sc Sc O Ce O Ce O O O Ce O O", "tags": "11001100000011010001100001110101101101101100000100001011100001010101011112222112122221212122212121222122211211112112121221211112221211111111221211111111111111111111111", "positions_angstrom": [[0.662, 9.437, 12.35], [3.302, 5.158, 10.292], [2.245, 6.961, 5.82], [9.739, 0.756, 5.033], [1.603, 0.985, 11.068], [7.278, 10.432, 9.932], [4.377, 3.445, 6.601], [8.325, 4.834, 6.381], [2.793, 5.748, 6.748], [3.972, 4.904, 5.969], [1.731, 2.239, 8.671], [9.006, 8.667, 5.361], [4.647, 8.803, 11.041], [8.938, 8.236, 11.783], [6.05, 4.673, 8.609], [7.906, 0.669, 11.25], [5.438, 9.182, 6.437], [8.047, 7.608, 6.158], [8.058, 1.578, 6.804], [1.344, 2.143, 13.964], [3.78, 7.837, 10.115], [2.16, 9.079, 7.57], [0.265, 2.458, 6.61], [9.608, 6.411, 8.392], [4.755, 3.789, 8.161], [6.994, 3.894, 9.625], [2.148, 4.447, 15.321], [0.402, 10.381, 10.992], [3.973, 8.956, 5.762], [8.095, 4.754, 11.833], [6.451, 1.424, 6.682], [9.513, 0.65, 11.068], [5.496, 3.979, 11.792], [10.213, 9.863, 7.24], [10.366, 7.923, 12.482], [0.75, 3.513, 10.754], [1.187, 9.284, 5.163], [5.597, 6.056, 9.348], [1.728, 3.711, 13.908], [9.506, 5.06, 7.494], [9.226, 6.096, 9.926], [3.867, 4.323, 11.64], [5.422, 9.258, 8.08], [1.712, 4.614, 7.22], [3.032, 2.526, 6.487], [6.487, 8.022, 6.031], [5.645, 2.652, 5.969], [3.975, 6.375, 9.505], [9.346, 2.083, 5.944], [3.34, 6.514, 8.06], [2.411, 8.58, 6.034], [6.914, 4.845, 7.228], [7.456, 0.035, 12.658], [8.411, 7.38, 7.767], [0.562, 9.478, 9.693], [2.44, 9.893, 15.588], [1.891, 2.475, 10.297], [0.404, 7.352, 8.164], [8.251, 6.157, 5.444], [1.647, 2.975, 7.242], [6.047, 0.08, 5.878], [3.77, 7.262, 13.205], [5.942, 1.275, 8.214], [6.998, 3.707, 11.232], [10.173, 9.781, 5.619], [5.853, 10.447, 9.134], [8.738, 3.546, 5.46], [3.345, 2.85, 10.875], [0.667, 8.96, 8.184], [7.462, 2.199, 11.443], [0.678, 6.762, 11.752], [4.923, 7.559, 14.334], [9.743, 5.748, 16.085], [2.515, 4.557, 22.132], [9.512, 4.551, 22.138], [0.764, 0.416, 21.84], [0.769, 7.141, 23.233], [7.749, 8.206, 19.406], [6.023, 9.508, 19.932], [7.766, 5.666, 21.853], [7.888, 3.001, 19.566], [7.766, 0.417, 21.847], [6.018, 5.997, 23.664], [0.748, 3.138, 21.649], [4.265, 1.888, 23.233], [9.46, 9.566, 20.034], [2.514, 0.748, 23.65], [4.272, 6.896, 17.807], [6.012, 3.185, 23.618], [4.192, 9.514, 17.933], [2.524, 8.441, 23.596], [4.282, 8.39, 21.645], [0.76, 1.889, 23.232], [2.402, 1.891, 19.542], [4.273, 7.143, 23.233], [6.004, 1.849, 16.187], [9.519, 8.438, 23.61], [4.114, 4.213, 17.856], [2.519, 6.001, 23.656], [2.507, 3.187, 23.599], [6.019, 9.802, 22.129], [9.486, 5.533, 18.119], [9.515, 0.743, 23.658], [4.268, 0.417, 21.838], [6.023, 8.439, 23.608], [6.052, 0.265, 17.532], [4.342, 8.267, 19.533], [6.018, 4.552, 22.141], [0.503, 4.686, 13.474], [4.155, 2.997, 19.54], [2.535, 4.371, 19.987], [8.053, 6.575, 15.228], [6.01, 0.742, 23.656], [0.798, 4.562, 18.096], [7.987, 4.211, 17.977], [7.763, 1.889, 23.24], [7.639, 1.486, 18.31], [9.514, 9.802, 22.131], [6.452, 5.451, 15.837], [9.522, 5.995, 23.662], [4.273, 3.138, 21.652], [0.579, 9.608, 18.022], [4.27, 5.665, 21.848], [9.419, 0.402, 18.494], [7.812, 9.574, 17.949], [4.846, 1.431, 18.645], [4.212, 1.261, 13.857], [9.506, 3.186, 23.616], [7.761, 3.136, 21.655], [2.517, 9.807, 22.125], [9.559, 1.795, 19.96], [0.765, 5.663, 21.847], [0.846, 8.375, 19.582], [6.066, 7.008, 19.627], [0.72, 3.01, 19.488], [9.5, 4.349, 19.98], [6.078, 8.198, 11.478], [2.398, 7.058, 19.506], [2.576, 5.577, 18.163], [7.881, 8.481, 15.433], [0.763, 8.388, 21.647], [7.771, 7.143, 23.24], [0.964, 6.161, 15.008], [7.772, 8.387, 21.65], [2.44, 7.309, 14.133], [4.759, 10.274, 10.356], [3.762, 8.818, 12.456], [9.755, 7.103, 19.364], [3.136, 3.858, 13.093], [3.768, 8.273, 16.058], [2.455, 0.378, 13.596], [4.102, 5.984, 12.368], [1.826, 6.826, 16.73], [7.405, 6.834, 13.404], [6.088, 5.504, 17.907], [10.254, 5.014, 11.425], [7.633, 6.84, 11.376], [6.029, 3.959, 19.906], [6.664, 9.047, 13.861], [7.865, 6.841, 17.72], [2.366, 0.545, 17.772], [5.522, 9.687, 15.824], [10.137, 7.43, 14.05], [3.118, 1.942, 16.368], [4.559, 2.902, 15.309], [2.547, 9.553, 20.004], [10.904, 1.724, 17.865]]}, "run_times": ["melt and quench of 2 cells with the learned potential PET-MAD, 64 runs (167 atoms): 2,553 to 7,236 s each on 4 vCPUs (AMD EPYC, Intel Xeon).", "r²SCAN relaxation, 128 runs (167 atoms): 514 to 8,829 s each on 16 vCPUs (AMD EPYC, Intel Xeon).", "HSE06 single point, 4 runs (167 atoms): 463 to 1,348 s each on 16 vCPUs (AMD EPYC, Intel Xeon)."]}